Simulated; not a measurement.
{"material": "amorphous Hf₆₅Al₃₅ oxide", "nominal_atomic_percent": {"Al": 12.39, "Hf": 23.01, "O": 64.6}, "how_its_cells_were_made": "The learned potential PET-MAD-S 1.6 cooled 6 melts of about 98 atoms (starting temperature 3900 to 4500 K) at 86 to 99 K/ps, with its pressure corrected to DFT's, to 45% of their starting temperature, and then to 300 K in a few ps. VASP, in r²SCAN+rVV10 without spin, then relaxed each glass's atoms and volume at 0 K. Springs kept the hot anions from pairing. So fast a quench leaves more disorder than a real glass has, and the composition may really crystallise or unmix.", "cell": "Number 4 of 6. One cell's values scatter about the glass's.", "atoms_in_the_cell": {"Al": 12, "Hf": 22, "O": 62}, "structure": {"method": "A learned potential's quench, last relaxed in r²SCAN+rVV10 by our DFT code.", "cubic_cell_side_angstrom": 10.524, "positions_angstrom": {"Al": [[1.68, 7.87, 6.37], [9.09, 4.99, 6.89], [4.22, 2.09, 1.46], [9.79, 7.93, 8.36], [1.88, 0.14, 1.82], [3.44, 6.35, 4.16], [7.31, 1.6, 0.93], [1.5, 2.87, 3.12], [5.85, 1.76, 5.5], [1.24, 4.87, 5.59], [9.6, 3.78, 1.34], [5.35, 6.49, 0.41]], "Hf": [[7.11, 9.73, 5.26], [8.39, 6.49, 2.16], [0.55, 10.49, 4.64], [5.4, 2.27, 8.81], [8.79, 9.97, 2.23], [3.34, 5.7, 8.09], [2.46, 5.14, 0.94], [1.48, 7.77, 2.6], [6.91, 9.39, 10.24], [4.8, 9.3, 2.32], [8.49, 2.73, 4.02], [4.21, 9.89, 7.61], [2.27, 8.18, 9.9], [10.14, 2.22, 6.92], [10.19, 0.26, 9.44], [1.9, 2.55, 10.02], [6.92, 7.22, 7.89], [2.84, 2.42, 6.19], [9.47, 7.51, 4.96], [5.96, 4.48, 2.73], [5.69, 4.61, 6.1], [8.04, 4.62, 9.56]], "O": [[8.03, 4.26, 2.58], [6.42, 6.23, 1.87], [9.79, 1.39, 4.99], [1.4, 0.96, 6.16], [8.14, 8.33, 1.28], [9.14, 3.62, 5.71], [3.19, 9.75, 9.28], [3.07, 8.93, 6.43], [5.72, 0.11, 6.37], [4.24, 2.04, 4.89], [2.71, 4.39, 9.5], [9.19, 3.72, 8.17], [0.75, 3.85, 0.54], [8.71, 0.14, 0.23], [0.36, 8.89, 9.43], [5.34, 8.31, 0.69], [6.17, 3.9, 9.44], [6.72, 6.38, 9.74], [7.98, 6.55, 4.13], [5.75, 8.84, 8.5], [7.81, 8.12, 6.26], [0.77, 1.8, 8.64], [9.14, 5.39, 0.6], [10.33, 3.3, 2.9], [4.44, 5.11, 1.3], [6.15, 2.76, 6.94], [4.86, 5.37, 4.31], [5.87, 2.63, 1.73], [1.23, 3.72, 6.93], [7.34, 5.37, 6.89], [3.79, 1.41, 7.7], [2.0, 3.65, 4.58], [2.5, 9.05, 1.31], [3.78, 6.68, 9.9], [10.48, 8.34, 6.78], [9.08, 6.3, 8.26], [8.42, 2.93, 0.25], [9.23, 0.66, 7.78], [2.77, 3.1, 1.85], [1.9, 7.11, 8.09], [6.05, 9.07, 3.83], [3.91, 2.09, 10.26], [0.33, 9.74, 2.43], [1.09, 8.41, 4.65], [5.07, 6.37, 7.26], [2.21, 5.83, 2.96], [8.47, 1.42, 2.38], [6.48, 0.94, 9.78], [6.54, 3.51, 4.52], [7.27, 1.14, 4.68], [3.56, 7.94, 3.37], [1.6, 1.1, 3.35], [8.27, 8.64, 8.93], [9.02, 9.5, 4.28], [1.38, 6.83, 0.74], [6.57, 10.44, 1.56], [10.32, 5.83, 5.8], [3.75, 0.51, 2.05], [1.12, 0.91, 0.45], [3.9, 4.07, 6.98], [10.14, 7.13, 2.99], [2.45, 6.23, 5.71]]}}, "density": {"method": "The volume that VASP's r²SCAN+rVV10 gave after the learned potential's quench.", "known_error": "It was 4% from the measured density (root mean square) in 45 oxide glasses and dense films.", "g_per_cm3": 7.47}, "thermal_conductivity": {"method": "Calculated by the harmonic theory of Allen and Feldman, in r²SCAN+rVV10 without spin, by our plane-wave PAW DFT code. That relaxed the cell's atoms again at its volume, to 0.003 eV/Å, and found its force constants by perturbation theory, at 500 eV and Γ. They were interpolated to 4×4×4 wavevectors, with the long-ranged forces of the Born charges. A mode's diffusivity sums its couplings to the others by the heat flux, and we gave that sum's delta function a Gaussian's standard deviation of 1.3 meV, which is four spacings of the lower half of the modes. The modes have Bose–Einstein statistics, and the structure is frozen at every temperature. Anharmonicity, the long free paths of sound waves, any electrons' heat and a film's interfaces are left out.", "known_error": "It usually reads low, and it failed its check on films. For about 55 bulk oxide glasses at room temperature, it gave a median 0.8 of the measured value, and 0.65 to 1.1 for eight in ten. About a quarter of those were measured as diffusivities, which we multiplied by our own heat capacities. For 19 oxide and nitride films the median was 0.8 too, but that range was 0.5 to 1.6, and it predicted the changes between one laboratory's films no better than assuming none. In–Zn and In–Ga–Zn oxides read 0.45 to 0.75, and no oxide of Hf or Zr could be checked. Other temperatures are nearly unchecked, and the cold values can be much lower still, as Si₃N₄'s was at 100 K.", "at_300_k_w_per_m_k": 0.781, "along_x_y_and_z_at_300_k_w_per_m_k": [0.795, 0.796, 0.752], "by_temperature_w_per_m_k": {"100 K": 0.358, "150 K": 0.504, "200 K": 0.622, "250 K": 0.713, "300 K": 0.781, "400 K": 0.87, "500 K": 0.921, "600 K": 0.953}}, "dielectric_response": {"method": "Perturbation theory in r²SCAN+rVV10 by our DFT code, on a shifted 2×2×2 mesh, with the ions' part from the harmonic modes at Γ. One soft mode can dominate that part in a cell.", "known_error": "These weren't themselves checked against measurements. In 356 oxide cells both constants were a median 2% above those of a method in VASP, whose static constant erred by about 25% against measured oxides. That one was 1.6 to 1.8 times too high for five of nine films with much La or Zr, and only 0.4 to 0.6 of the four highest measured constants, those of Nb₂O₅, SrTa₂O₆, LaLuO₃ and a bismuth borate.", "electronic_dielectric_constant": 3.79, "static_dielectric_constant": 13.6, "mean_born_charges_e": {"Al": 2.99, "Hf": 4.77, "O": -2.27}}, "run_times": ["r²SCAN+rVV10 relaxation, perturbation theory with a field and Allen–Feldman sums in our DFT code (96 atoms): 706 s on 16 vCPUs (AMD EPYC)."]}